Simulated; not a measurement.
{"formula": "BaMoO4", "space_group": "I4_1/a", "property": "the optical frequencies, with the atoms that move in each", "method": {"name": "lattice dynamics at Γ, starting from the crystal as relaxed in BLYP", "program": "our DFT code", "run_in": "BLYP", "as_run": ["Our DFT code calculated the vibrations at Γ by perturbation theory in BLYP, for the relaxed crystal."], "in_general": "The harmonic frequencies at the zone centre of the primitive cell are calculated in the ground state's own method and magnetic order, for a metal or an insulator. They leave out the longitudinal shift, anharmonicity and the rest of the zone, so they can't show that a crystal is stable. Against 15 or more crystals' measurements, r²SCAN's and HSE06's highest frequency was typically 2 or 3% off, more if soft. Our DFT code gives the force constants, or VASP the forces on displaced atoms, from which our own scripts take them. The scripts impose the crystal's symmetry and the acoustic sum rule, and find the modes."}, "notes": ["Our DFT code calculated the vibrations at Γ by perturbation theory in BLYP, for the relaxed crystal."], "values": {"lowest_optical_vibration_at_Γ_in_cm⁻¹": 77, "highest_vibration_at_Γ_without_the_longitudinal_shift_in_cm⁻¹": 857}, "structure": {"origin_choice": 2, "cell": {"a": 5.729, "c": 13.123}, "sites": [["Ba", "4a", 0, 0.25, 0.125], ["Mo", "4b", 0, 0.25, 0.625], ["O", "16f", 0.1157, 0.0166, 0.7009]], "relaxed_in": "BLYP", "starting_structure": "a measured one from the Crystallography Open Database"}, "notes_on_the_results": {"notes": ["Optical vibrations at Γ in cm⁻¹, each with the element that has the largest share of its kinetic energy: 77 (×2, 82% Ba), 81 (49% Mo), 97 (×2, 42% Ba), 98 (×2, 44% Mo), 103 (54% Ba), 114 (70% Ba), 124 (×2, 79% O), 139 (100% O), 170 (×2, 87% O), 197 (100% O), 277 (84% O), 304 (100% O), 305 (×2, 81% O), 306 (99% O), 336 (92% O), 344 (×2, 87% O), 350 (100% O), 351 (98% O), 761 (×2, 78% O), 765 (80% O), 774 (×2, 78% O), 803 (78% O), 854 (100% O), 857 (100% O). In a polar crystal these are the transverse frequencies.", "Each element's frequency in cm⁻¹, if one of its atoms moved in every primitive cell, all in step, with the other atoms held, as a root mean square over sites and directions: Ba 86, Mo 388 and O 473. The root mean square of all the frequencies at Γ, with the three acoustic ones as zero, is 419 cm⁻¹."]}, "run_times": {"this_calculation": ["Our DFT code, BLYP DFPT Γ-point phonons with their ground state (12 atoms, 4×4×4 k-mesh): 75 s on 16 vCPUs (Intel Xeon)."]}}